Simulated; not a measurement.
{"formula": "Cr", "space_group": "Im-3m", "property": "the elastic constants, and the bulk, shear and Young's moduli", "method": {"name": "small strains, starting from the crystal as relaxed in BEEF-vdW", "program": "VASP 6.6.1", "run_in": "BEEF-vdW", "as_run": ["VASP strained the relaxed crystal, in BEEF-vdW."], "in_general": "The cell is strained slightly along each independent direction, its atoms are relaxed, and the elastic constants are read from the stresses, in the ground state's own method and magnetic order. The moduli are Hill's means for a dense polycrystal at 0 K. They say how a perfect crystal gives at first, and nothing of when it yields or breaks. Our DFT code, VASP or ABINIT gives the forces and stresses, and our own scripts fit the constants to them. Outside our DFT code they also relax the atoms, and they correct VASP's stress for its cutoff."}, "notes": ["VASP strained the relaxed crystal, in BEEF-vdW."], "values": {"bulk_modulus_in_GPa": 156, "shear_modulus_in_GPa": 124, "Young's_modulus_in_GPa": 295}, "structure": {"cell": {"a": 2.889}, "sites": [["Cr", "2a", 0, 0, 0]], "relaxed_in": "BEEF-vdW", "starting_structure": "a measured one from the Crystallography Open Database"}, "notes_on_the_results": {"notes": ["Elastic constants in GPa (atoms relaxed under strains of about 2%): C₁₁ = 392, C₁₂ = 37.7, C₄₄ = 97.9.", "A polycrystal, by Hill's mean: bulk modulus 156 GPa, shear modulus 124 GPa, Young's modulus 295 GPa, Poisson's ratio 0.18."]}, "run_times": {"this_calculation": ["The learned potential PET-OMat, finite-difference Hessian to precondition DFT's relaxation, 3 runs (2 atoms): 1 s each on 4 vCPUs (AMD EPYC), summing to 3 s.", "VASP, BEEF-vdW relaxation in a fixed cell for the elastic constants, 3 runs (2 atoms, 28×28×28 k-mesh, spin-polarised, 1 step): 73 s to 8.7 min each on 16 vCPUs, summing to 16 min.", "Together these used 4.3 vCPU-hours."]}}